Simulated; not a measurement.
{"formula": "AgHgSBr", "space_group": "Pmma", "property": "Bader charges", "method": {"name": "r²SCAN+rVV10, with Bader's analysis of the density", "program": "our DFT code", "known_error": "In our tests on over 100 crystals, our DFT code's and VASP's mean charges of an element differed by 0.01 e in the median, and by about 0.3 e at most, in perchlorates, where our DFT code's match a calculation with all the electrons."}, "notes": ["Sites are numbered by element in the order of the structure's list, and are given only where an element's atoms differ by 0.05 e or more.", "A Bader charge is not an oxidation state: in a salt it's usually smaller, and in an alloy it also counts how the atoms share the space.", "Our own script averages the atoms' charges, and gives any maximum of the density on a bond between two like atoms of a non-metal or metalloid to those atoms.", "The values leave out spin–orbit coupling.", "The remaining notes are on the crystal's structure and ground state.", "A real form can lie above another if it is made at high pressure or temperature. DFT can also misrank two forms, as r²SCAN puts rutile above anatase, and hcp Co above bcc.", "r²SCAN+rVV10 puts Cu's and Ag's filled d levels too high, so such a compound's gap is typically 0.6 to 1.1 eV too narrow, and can close."], "caution": "The crystal's structure or ground state is in some doubt; see the notes after the results.", "structure": {"cell": {"a": 9.209, "b": 4.711, "c": 9.61}, "sites": [["Ag", "4i", 0.0864, 0, 0.2898], ["Hg", "2b", 0, 0.5, 0], ["Hg", "2f", 0.25, 0.5, 0.7277], ["S", "4j", -0.008, 0.5, 0.7521], ["Br", "2e", 0.25, 0, 0.0109], ["Br", "2e", 0.25, 0, 0.5259]], "relaxed_in": "r²SCAN+rVV10", "starting_structure": "a measured one from the Crystallography Open Database"}, "values": {"mean_charges_e": {"Ag": 0.46, "Hg": 0.61, "S": -0.5, "Br": -0.57}, "charges_of_unlike_sites_e": {"Br1": -0.61, "Br2": -0.53}, "mean_basin_volumes_Å3": {"Ag": 21.8, "Hg": 23.8, "S": 24.7, "Br": 33.8}}, "ground_state": {"method": "r²SCAN+rVV10", "program": "our DFT code", "energy_above_hull_meV_per_atom": 10, "magnetic_order": "none"}, "notes_on_the_results": {"notes": ["The remaining notes are on the crystal's structure and ground state.", "The crystal lies 10 meV per atom above another structure of this formula, one from our own calculations in space group Pbam."]}, "run_times": {"this_property": ["Our DFT code, r²SCAN+rVV10 single point with Bader charges (16 atoms, 90 k-points): 38 s on 4 vCPUs (AMD EPYC)."]}}